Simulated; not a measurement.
{"material": "ZnO with Mg on 16.7% of the cation sites, as a (0001) film at +2% biaxial strain", "series": ["ZnO with 8 Mg on cation sites, in a cell of 48 formula units, as a film: the strain changes", "ZnO with n Mg on cation sites, in a cell of 48 formula units, as a film at +2% strain: the number n changes"], "method": "Plane-wave PAW DFT in our DFT code, with static nuclei, in a neutral periodic cell of 48 formula units, Zn40Mg8O48. Structures were searched with the learned potential PET-MAD, which also proposed the steps, and relaxed on r²SCAN+rVV10's forces at the k-point (¼, ¼, ¼). Values in r²SCAN, PBEsol and LDA are each relaxed again in that functional, on its own lattice, and HSE06's are single points on the r²SCAN+rVV10 structures. Energies, gaps and charges are taken on four k-points that include Γ, after a search for lower electronic states, which also tries spin in the main method, and in the others if the gap is narrow. A gap is between the last filled and the first empty level there, a defect's included. The smooth cutoff is centred at 570 eV, or 510 eV in HSE06. The film is a bulk cell with no surfaces, whose plane is held at this strain from the same composition's stress-free wurtzite phase (positive is tensile). Its height is free. The cations are in one fixed quasi-random arrangement. Coordinations are Hoppe's effective ones, with their weighted bond lengths. The dopants' and vacancies' sites aren't searched again in the reversed state, so it can differ in energy. Uniform reversal is a climbing elastic band on which the columns of atoms along c are held in step. The atoms are otherwise free. A barrier is its top over the starting state. That top wasn't tested for a second unstable direction, so a lower way may lie beside it. The polarisation is half the charge that a reversal moves along c, by Berry phases. Those phases, and the images' and the reversed state's energies, are at (¼, ¼, ¼). The steepest slope is the field along c at which the band's own path would run downhill throughout. Nothing is relaxed in a field, so it only estimates the intrinsic coercive field. Real films switch by nuclei and moving walls, at lower fields. The free path holds no atoms, and its barrier depends on the cell's size. It was searched with PET-MAD, on which its way between the saddles rests. The other methods have only the saddle that is highest in the main one.", "known_errors": ["The checks against measurements give mean differences, for r²SCAN+rVV10 unless another method is named. Our marks were set beforehand. A value's is in brackets, and changes between compositions or stresses have to be within 50% of their size, with 80% going the right way.", "The polarisation, against the remanent one of AlScN, AlBN, AlYN, AlGdN, GaScN and ZnMgO films: 7% off on 15 values (mark 10%); the changes are 37% off; 6 of 6 go the right way. This met our marks.", "The steepest slope of a uniform reversal's energy against its polarisation, in stress-free cells, against alloy films' coercive fields: 4.0 times as large on 9 values (mark 50%). This missed our marks. In clamped AlScN it's 6 times. Films switch by nuclei and moving walls.", "That slope's relative changes, against those of coercive fields: the changes are 39% off; 12 of 14 go the right way. This met our marks.", "Barriers have no measured values. Other dopants weren't checked, nor the effects of vacancies.", "VASP's r²SCAN+rVV10 differs by 1% on 6 barriers (of 228 meV per formula unit on average).", "In undoped crystals, on 24 barriers (of 409 meV per formula unit on average), the differences from the RPA are 3% for r²SCAN+rVV10, 4% for r²SCAN, 8% for PBEsol, 4% for LDA and 2% for HSE06.", "The free path is searched twice, the second time harder, and the lower sound one is kept. ", "Our DFT code warns that the Berry phases' mesh is coarse, but 2×2×4 k-points changed 7 polarisations by 0.2% at most.", "Another quasi-random arrangement of the dopants changed 12 uniform barriers by 4% on average, and 19 meV per formula unit at most."], "starting_state": {"r²SCAN+rVV10": {"a_A": 3.296, "c_A": 5.06, "c_over_a": 1.535, "mean_u": 0.3929, "least_and_most_buckling_of_a_column_A": [0.54, 0.55], "volume_per_cation_site_A3": 23.81, "by_element": {"Zn": {"coordination": 4.0, "bond_A": 1.982, "bader_charge_e": 1.28}, "Mg": {"coordination": 4.0, "bond_A": 1.975, "bader_charge_e": 1.74}, "O": {"coordination": 4.0, "bond_A": 1.981, "bader_charge_e": -1.36}}, "mean_stress_in_the_plane_GPa": 4.0}, "gap_eV": {"r²SCAN+rVV10": 1.64, "HSE06": 2.96}}, "uniform_reversal": {"by the layered hexagonal structure": {"motion": "Each buckled layer flattens, and buckles the other way.", "barrier_meV_per_formula_unit": {"r²SCAN+rVV10": 124.8, "r²SCAN": 130.2, "PBEsol": 130.3, "LDA": 137.6, "HSE06": 163.9}, "polarisation_uC_per_cm2": {"r²SCAN+rVV10": 75.0, "r²SCAN": 74.5, "PBEsol": 75.6, "LDA": 77.5}, "steepest_slope_as_a_field_there_and_back_MV_per_cm": {"r²SCAN+rVV10": [16.3, 16.3], "r²SCAN": [16.7, 16.7], "PBEsol": [16.4, 16.6], "LDA": [17.8, 17.8]}, "reversed_state's_energy_meV_per_formula_unit": {"r²SCAN+rVV10": -0.1, "r²SCAN": -0.1, "PBEsol": -0.1, "LDA": -0.1}, "r²SCAN+rVV10": {"anions'_mean_travel_against_the_cations_A": 1.084, "effective_charge_of_an_anion_over_that_travel_e": -2.05, "images": {"charge_switched_uC_per_cm2": [0.0, 5.9, 14.0, 25.4, 40.2, 57.0, 74.9, 93.0, 109.8, 124.6, 136.0, 144.0, 149.9], "energy_meV_per_formula_unit": [0.0, 6.5, 24.2, 51.6, 85.0, 113.6, 125.1, 113.3, 84.7, 51.3, 24.0, 6.4, -0.1], "largest_force_left_eV_per_A": 0.03}}, "top": {"r²SCAN+rVV10": {"a_A": 3.296, "c_A": 4.621, "c_over_a": 1.402, "mean_u": 0.4999, "least_and_most_buckling_of_a_column_A": [0.0, 0.0], "volume_per_cation_site_A3": 21.74, "by_element": {"Zn": {"coordination": 3.6, "bond_A": 1.933, "bader_charge_e": 1.3}, "Mg": {"coordination": 4.2, "bond_A": 1.962, "bader_charge_e": 1.74}, "O": {"coordination": 3.7, "bond_A": 1.938, "bader_charge_e": -1.38}}, "mean_stress_in_the_plane_GPa": -12.4}, "gap_eV": {"r²SCAN+rVV10": 1.92, "HSE06": 3.3}}}}, "lowest_free_path_found": {"search": "PET-MAD relaxed 10 paths, towards 1 reversed state. The one that was kept, by its r²SCAN+rVV10 top, began as the route by the layered hexagonal structure, taken by single columns. It has 15 high summits in PET-MAD, of which r²SCAN+rVV10 refined 3.", "barrier_meV_per_formula_unit": {"r²SCAN+rVV10": 54.2, "r²SCAN": 50.4, "PBEsol": 49.2, "LDA": 55.3, "HSE06": 49.2}, "r²SCAN+rVV10": {"barrier_eV_per_cell": 2.6, "barrier_over_the_lowest_uniform_one": 0.43, "columns_at_the_top": {"under a fifth of the way": 8, "on their way": 1, "over four fifths of the way": 15}}, "top": {"r²SCAN+rVV10": {"a_A": 3.296, "c_A": 5.101, "c_over_a": 1.548, "mean_u": 0.5346, "least_and_most_buckling_of_a_column_A": [-0.58, 0.57], "volume_per_cation_site_A3": 24.0, "by_element": {"Zn": {"coordination": 3.9, "bond_A": 1.974, "bader_charge_e": 1.29}, "Mg": {"coordination": 4.0, "bond_A": 1.966, "bader_charge_e": 1.74}, "O": {"coordination": 3.9, "bond_A": 1.973, "bader_charge_e": -1.36}}, "mean_stress_in_the_plane_GPa": 2.3}, "gap_eV": {"r²SCAN+rVV10": 1.64, "HSE06": 2.98}}}, "changes": {"from": "ZnO with Mg on 16.7% of the cation sites, as a (0001) film at 0% biaxial strain", "the barrier to uniform reversal by the layered hexagonal structure, in meV per formula unit": {"r²SCAN+rVV10": -100.8, "r²SCAN": -95.4, "PBEsol": -91.1, "LDA": -101.5, "HSE06": -96.7, "methods_agree_on_the_sign": "yes"}, "the barrier on the lowest free path found, in meV per formula unit": {"r²SCAN+rVV10": -9.9, "r²SCAN": -8.3, "PBEsol": -7.9, "LDA": -9.1, "HSE06": -5.3, "methods_agree_on_the_sign": "yes"}, "the polarisation that reverses by the layered hexagonal structure, in μC/cm²": {"r²SCAN+rVV10": -9.1, "r²SCAN": -9.1, "PBEsol": -8.6, "LDA": -9.1, "methods_agree_on_the_sign": "yes"}}, "r²SCAN+rVV10_structure_at_the_top_by_the_layered_hexagonal_structure": {"cell_A": [[9.889, 0.0, 0.0], [0.0, 11.418, 0.0], [0.0, 0.0, 9.241]], "fractional_positions": {"Zn": "0.9999 0.0001 0.9729; 0.1668 0.2495 0.9733; 0.9997 0.1668 0.2231; 0.1676 0.4171 0.2256; 0.9994 0.0000 0.4734; 0.1664 0.2501 0.4735; 0.9993 0.1679 0.7232; 0.1680 0.4169 0.7216; 0.0009 0.4995 0.9751; 0.1659 0.7510 0.9730; 0.0006 0.6672 0.2230; 0.1664 0.9167 0.2251; 0.9999 0.4993 0.4718; 0.1653 0.7509 0.4736; 0.0000 0.6665 0.7236; 0.1656 0.9170 0.7214; 0.3334 0.0000 0.9733; 0.5002 0.2502 0.9710; 0.3333 0.1670 0.2250; 0.5003 0.4164 0.2244; 0.5004 0.2499 0.4751; 0.3337 0.1659 0.7218; 0.3334 0.4989 0.9718; 0.4997 0.7505 0.9755; 0.4997 0.9161 0.2231; 0.5003 0.7509 0.4712; 0.5006 0.9159 0.7231; 0.8327 0.2503 0.9746; 0.6667 0.1661 0.2211; 0.6671 0.9994 0.4732; 0.8328 0.2498 0.4711; 0.6667 0.1662 0.7248; 0.8333 0.4178 0.7233; 0.6665 0.5001 0.9753; 0.8341 0.7498 0.9746; 0.8339 0.9163 0.2211; 0.6666 0.4997 0.4710; 0.8333 0.7499 0.4715; 0.6667 0.6669 0.7233; 0.8337 0.9161 0.7251", "Mg": "0.3336 0.0002 0.4732; 0.5007 0.4165 0.7214; 0.3326 0.6668 0.2251; 0.3336 0.4992 0.4761; 0.3327 0.6674 0.7220; 0.6665 0.9997 0.9728; 0.8331 0.4164 0.2228; 0.6659 0.6671 0.2230", "O": "0.0000 0.0005 0.2230; 0.1663 0.2502 0.2197; 0.0000 0.1667 0.4756; 0.1656 0.4160 0.4732; 0.9994 0.0008 0.7233; 0.1674 0.2499 0.7270; 0.9991 0.1670 0.9707; 0.1685 0.4169 0.9741; 0.0012 0.5009 0.2218; 0.1668 0.7502 0.2198; 0.0000 0.6660 0.4770; 0.1653 0.9166 0.4727; 0.9996 0.4987 0.7251; 0.1667 0.7507 0.7268; 0.9999 0.6662 0.9695; 0.1679 0.9181 0.9737; 0.3337 0.0001 0.2388; 0.5002 0.2510 0.2214; 0.3332 0.1681 0.4715; 0.5018 0.4160 0.4890; 0.3333 0.9993 0.7077; 0.5001 0.2486 0.7246; 0.3338 0.1652 0.9752; 0.4989 0.4175 0.9567; 0.3355 0.4999 0.2383; 0.4980 0.7504 0.2220; 0.3327 0.6679 0.4731; 0.5024 0.9171 0.4753; 0.3332 0.5015 0.7096; 0.5008 0.7486 0.7247; 0.3329 0.6647 0.9739; 0.4974 0.9169 0.9709; 0.6663 0.9992 0.2076; 0.8332 0.2488 0.2255; 0.6663 0.1647 0.4725; 0.8330 0.4168 0.4587; 0.6672 0.9997 0.7383; 0.8323 0.2522 0.7202; 0.6668 0.1676 0.9734; 0.8336 0.4167 0.9873; 0.6644 0.4991 0.2209; 0.8344 0.7501 0.2257; 0.6662 0.6662 0.4592; 0.8321 0.9171 0.4738; 0.6690 0.5015 0.7254; 0.8321 0.7493 0.7204; 0.6668 0.6673 0.9871; 0.8344 0.9157 0.9723"}}, "run_times": ["one route's r²SCAN+rVV10 relaxations and elastic bands in our DFT code, with starts and steps from PET-MAD (96 atoms): 1,013 s on 8 vCPUs (Intel Xeon).", "a search for paths with PET-MAD, and its r²SCAN+rVV10 saddles in our DFT code, 2 runs (96 atoms): 3,597 to 8,070 s each on 8 vCPUs (Intel Xeon).", "r²SCAN+rVV10 single points in our DFT code, with a search for lower electronic states and Bader charges (96 atoms): 416 s on 8 vCPUs (Intel Xeon).", "the phases, bands and saddle relaxed again in r²SCAN, in our DFT code, with steps from PET-MAD (96 atoms): 520 s on 8 vCPUs (Intel Xeon).", "r²SCAN single points in our DFT code, with a search for lower electronic states (96 atoms): 87 s on 8 vCPUs (AMD EPYC).", "the phases, bands and saddle relaxed again in PBEsol, in our DFT code, with steps from PET-MAD (96 atoms): 311 s on 8 vCPUs (AMD EPYC).", "PBEsol single points in our DFT code, with a search for lower electronic states (96 atoms): 94 s on 8 vCPUs (AMD EPYC).", "the phases, bands and saddle relaxed again in LDA, in our DFT code, with steps from PET-MAD (96 atoms): 363 s on 8 vCPUs (Intel Xeon).", "LDA single points in our DFT code, with a search for lower electronic states (96 atoms): 98 s on 8 vCPUs (Intel Xeon).", "HSE06 single points in our DFT code, with a search for lower electronic states (96 atoms): 1,041 s on 16 vCPUs (Intel Xeon).", "r²SCAN+rVV10 single points in our DFT code, with a search for lower electronic states and Berry phases (96 atoms): 462 s on 8 vCPUs (Intel Xeon).", "r²SCAN single points in our DFT code, with a search for lower electronic states and Berry phases (96 atoms): 220 s on 8 vCPUs (Intel Xeon).", "PBEsol single points in our DFT code, with a search for lower electronic states and Berry phases (96 atoms): 167 s on 8 vCPUs (Intel Xeon).", "LDA single points in our DFT code, with a search for lower electronic states and Berry phases (96 atoms): 135 s on 8 vCPUs (AMD EPYC)."]}